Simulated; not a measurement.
{"formula": "Nb2PdS5", "space_group": "C2/m", "property": "electric field gradients and quadrupole couplings", "method": {"name": "r²SCAN", "program": "dft", "known_error": "In our tests on 74 crystals, 83 quadrupole couplings of various elements lay typically 10% from the measured ones, and within 25% four times in five, though small ones can be far off."}, "notes": ["The gradients are for atoms at rest. Vzz is the tensor's principal value of largest size. A coupling is the size of eQVzz/h, for the isotope's tabulated quadrupole moment Q (Stone, IAEA, INDC(NDS)-0833, 2021). A site's number counts its element's sites in the structure's order."], "caution": "Some of these results are doubtful; see the notes after them.", "values": {"sites": {"Pd1": {"Vzz_1e21_V_per_m2": null}, "Pd2": {"Vzz_1e21_V_per_m2": null}, "Nb1": {"Vzz_1e21_V_per_m2": -1.15, "asymmetry": 0.67, "Vzz_axis": "along c", "isotope": "93Nb", "quadrupole_coupling_size_MHz": 8.92, "highest_NQR_line_MHz": 1.43}, "Nb2": {"Vzz_1e21_V_per_m2": 8.53, "asymmetry": 0.73, "Vzz_axis": "at 38° to its shortest bond (to S)", "isotope": "93Nb", "quadrupole_coupling_size_MHz": 66.0, "highest_NQR_line_MHz": 10.5}, "S1": {"Vzz_1e21_V_per_m2": 7.07, "asymmetry": 0.38, "isotope": "33S", "quadrupole_coupling_size_MHz": 11.9, "highest_NQR_line_MHz": 6.07}, "S2": {"Vzz_1e21_V_per_m2": 7.12, "asymmetry": 0.43, "isotope": "33S", "quadrupole_coupling_size_MHz": 11.9, "highest_NQR_line_MHz": 6.15}, "S3": {"Vzz_1e21_V_per_m2": -4.38, "asymmetry": 0.53, "isotope": "33S", "quadrupole_coupling_size_MHz": 7.36, "highest_NQR_line_MHz": 3.85}, "S4": {"Vzz_1e21_V_per_m2": 4.32, "asymmetry": 0.95, "isotope": "33S", "quadrupole_coupling_size_MHz": 7.25, "highest_NQR_line_MHz": 4.13}, "S5": {"Vzz_1e21_V_per_m2": 2.43, "asymmetry": 0.7, "isotope": "33S", "quadrupole_coupling_size_MHz": 4.08, "highest_NQR_line_MHz": 2.2}}}, "structure": {"cell": {"a": 12.42, "b": 3.306, "c": 15.803, "beta": 108.31}, "sites": [["Pd", "2a", 0, 0, 0], ["Pd", "2c", 0, 0, 0.5], ["Nb", "4i", 0.1436, 0, 0.3751], ["Nb", "4i", 0.4317, 0, 0.8182], ["S", "4i", 0.0816, 0, 0.8853], ["S", "4i", 0.1696, 0, 0.1184], ["S", "4i", 0.2565, 0, 0.6902], ["S", "4i", 0.3548, 0, 0.4974], ["S", "4i", 0.4914, 0, 0.3076]], "relaxed_in": "r²SCAN", "starting_structure": "a calculated one from the Materials Project"}, "ground_state": {"method": "r²SCAN", "program": "dft", "energy_above_hull_meV_per_atom": 2, "magnetic_order": "none"}, "notes_on_the_results": {"notes": ["In 10²¹ V/m², Vzz comes out as +1.18 (asymmetry 0.41) at Pd1 and −3.47 (asymmetry 0.05) at Pd2. That isn't given as a value, since it's what is left of large parts that cancel, on which our codes have disagreed.", "By Löwdin's projections, Nb1's d orbitals hold 4.03 electrons, and dxy + dx²−y² − (dxz + dyz)/2 − dz² is −0.24, with z along the axis of Vzz; Nb2's d orbitals hold 3.98 electrons, and dxy + dx²−y² − (dxz + dyz)/2 − dz² is +0.15, with z along the axis of Vzz. These counts move charge from anions to cations, so they compare only between sites with like neighbours, and to about 0.03 electron. A positive imbalance makes Vzz more positive, but uneven p orbitals, which aren't counted, often outweigh it.", "At S1, S2, S3, S4 and S5, a coarser mesh of k-points may change the gradient by up to a quarter, or by 0.04 × 10²¹ V/m² where it is small.", "Where the asymmetry is near 1, Vzz's sign and axis say little."]}, "run_times": {"this_property": ["r²SCAN single point with electric field gradients, 2 runs (16 atoms): 14 s (375 k-points) and 26 s (720 k-points) on 16 vCPUs (AMD EPYC).", "r²SCAN single point (16 atoms, 375 k-points): 17 s on 16 vCPUs (AMD EPYC).", "Together these used 15 vCPU-minutes."]}}